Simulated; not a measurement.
{"title": "H₂O₂ breaking the Si–Si dimer bond of (*O)(*Si)(*SiH)SiH, on Si(100)-(2×1), with one H on each dimer atom", "sort": "cleavage of a dimer bond", "process": "chemical etching, by neutral molecules or atoms in a vacuum, with no ions, light or solvent", "equation": "(*O)(*Si)(*SiH)SiH + H₂O₂(g) → (*O)(*Si)SiH(OH) + *SiH(OH)", "notation": "A star marks an atom that is bound to the rest of the solid, a dot a dangling bond, and (g) one molecule or atom in the gas.", "surface": "Si(100)-(2×1), with one H on each dimer atom. An O atom was put into one of the reacting atom's bonds to the solid.", "molecules": ["H₂O₂, hydrogen peroxide"], "series": [{"series": "A molecule breaks one of a surface atom's bonds (the proton's relay: none; the surface: Si(100)-(2×1), with one H on each dimer atom; the site: 1; the bond: to *SiH (a dimer bond); the atom's end groups: H; the atom's bonds to the solid: 3; the O atoms in its back bonds: 1)", "what_changes": "the etchant", "here": "H₂O₂"}, {"series": "A molecule breaks one of a surface atom's bonds (the etchant: H₂O₂; the proton's relay: none; the surface: Si(100)-(2×1), with one H on each dimer atom; the site: 1; the atom's end groups: H; the atom's bonds to the solid: 3; the O atoms in its back bonds: 1; the kind of bond: one to the solid)", "what_changes": "the bond", "here": "to *SiH (a dimer bond)"}, {"series": "A molecule breaks one of a surface atom's bonds (the etchant: H₂O₂; the proton's relay: none; the surface: Si(100)-(2×1), with one H on each dimer atom; the site: 1; the bond: to *SiH (a dimer bond); the atom's end groups: H; the atom's bonds to the solid: 3)", "what_changes": "the O atoms in its back bonds", "here": "1"}], "method": {"slab": "The slab was cut from the bulk crystal, with 7 atomic layers and an H-capped back. The lowest 2 layers and their H are held. For this record DFT relaxed all but the 32 held atoms of the slab's 81 (Si₅₆H₂₄O), in a periodic cell of 10.87 by 10.87 Å at 90° (1.18 nm²) that is 25 Å high.", "dft": "Plane-wave PAW DFT, with a cutoff of 540 eV (around which the plane waves fade out), a 2×2 mesh of k-points shifted from Γ by 0.5 and 0.5 of a step, Gaussian smearing of 0.01 eV and a dipole correction. Each gas is one molecule in a box, at the same cutoff. Structures were converged on r²SCAN+rVV10's own forces, to 0.03 eV/Å unless a doubt says otherwise, by our optimiser, in which a learned potential only chooses the next point. Each energy is then a single point with a search for lower electronic states, magnetic ones included. The values in HSE06-D3(BJ), rev-vdW-DF2, RPBE and ωB97M-V are such single points on r²SCAN+rVV10's structures, and not those methods' own minima or saddles. RPBE has no dispersion term, so can put a state that dispersion binds, as it does a large adsorbed molecule, far too high.", "search": "Paths were searched with the potential PET-MAD (PET-MAD-S 1.6, learned from r²SCAN without spin), with D3(BJ) added. From 1 choice of reacting atoms it relaxed 80 poses with the bonds half made, tried to climb from 16 of them to saddles, and drove the bonds from 26 other starts, and found 0 paths. A path, or another reaction altogether, may exist. Beside those counts, a second search from 40 new starts, with another learned potential, offered DFT no further path. Paths that begin after some other reaction were refused. That was so for 3 of the first search's tries, so another reaction may come first. Products with no other broken bond were also sought from every side of the bond. In a further try DFT led the etchant to the bond along 2 open lines, which PET-MAD had helped to choose. On a line, one of the etchant's atoms was held near points 0.2 Å apart while the rest relaxed roughly, and was then let go. Saddles were sought freely from the humps of any line that ended as asked. Of 2 starts, none gave the step's new bonds with no other change, and 1 took the etchant to another atom or bond.", "zero_point_terms": "They are harmonic, from the vibrations of 12 atoms at and around the reacting bonds, with all the others held.", "warnings": "The optimiser's points go through the program's interface for dynamics, which can warn of a trajectory's energy whenever the search jumps to an unrelated structure. A real change of electronic state at a given structure shows against its single point, and is then listed as a doubt."}, "known_errors": ["Where 17 saddles from the same search were set against experiments, mostly for small molecules on silicon and metals, r²SCAN+rVV10's energy from the gas was off by 0.38 eV on average (70% of their mean size), and too low in 16. Against seven measured activation energies of eliminations from silanes, halodisilanes and germanes in the gas, r²SCAN+rVV10 with zero-point terms was off by 0.18 eV on average (8%), and missed our mark on the changes between like reactions (0.28 eV off, or about 100% of their mean size). On those molecules ωB97M-V (7%) and CCSD(T) (5%) met our marks. The highest step of one atom's removal didn't predict the measured activation energies of eight whole etches of Si and SiO₂, and missed our mark. Three of those, all by halogens or their atoms, had a stage for which no path to a stable product was found, and the other five were off by 0.8 eV on average (about 80%).", "In a random 44 steps with a whole barrier, a harder search from another seed moved that by a mean 0.04 eV (3%), and lowered no highest saddle by over 0.05 eV, but in two it found only a barrier 0.3 or 0.5 eV (5 or 48%) higher. Of eight with a partial or stray path, it lowered one by 1.05 eV (75% of those barriers' mean). Of 11 with no barrier, it gave a saddle in one. ", "Energies are electronic ones, extrapolated to no smearing, with no zero-point, thermal or entropy terms and no spin–orbit coupling. They hold for this slab and coverage, and the slab's size wasn't varied for this case."], "doubts": ["In this step both of the molecule's halves form new bonds. A step in which one atom is taken and the rest escapes as a radical wasn't searched, and may be easier.", "This is the flat monohydride, whereas a wafer that was last cleaned in HF is rougher and richer in H."], "reacting_bonds": {"mechanism_searched": "The reacting Si atom gains OH, and the Si atom from which it parts gains OH.", "where_the_product's_search_began": "directly", "bonds_to_form": ["Si49–O82", "Si52–O83"], "bonds_to_break": ["O82–O83", "Si49–Si52"]}, "outcome": "No path for this step was found, so the barrier is unknown. The search ended thus: “The search with the potential found no path.” The product is the lowest that a separate search with the potential found, relaxed by DFT. But a freer search for the etchant's first reaction there, which has a record of its own, did find a path on which this bond parts.", "values": [{"quantity": "barrier", "definition": "No path was found.", "eV": null}, {"quantity": "reaction energy", "definition": "The energy of the surface after the step less that of the reactants apart. It's negative where the step releases energy.", "eV": {"r²SCAN+rVV10": -5.74, "HSE06-D3(BJ)": -5.59, "rev-vdW-DF2": -5.38, "RPBE": -4.72, "ωB97M-V": -5.84}, "agreement": "The slab's 4 methods with dispersion agree on the sign, and span 0.46 eV, or 8% of r²SCAN+rVV10's value. RPBE, without dispersion, has the same sign as r²SCAN+rVV10.", "zero_point_term_to_add_eV": {"r²SCAN+rVV10": 0.07}}], "states": {"about": "All of these are r²SCAN+rVV10's, unless a key names another method. An atom's number is its place in the cell, and a bonded neighbour is any atom within about 1.3 times the sum of the covalent radii, which at a saddle can be a mere contact. Energies count from the surface before the step, with any arriving gas far away. Stiff vibrations are the harmonic ones above 1300 cm⁻¹, of the atoms around the reacting bonds alone. Bader's charges are left out where their basins were doubtful, and on a slab with covalent bonds between like atoms, where their signs can mislead. Löwdin's are on another scale, and are too positive by the electrons that their orbitals miss, as their mean shows. A slab's gap and edges are those of the whole thin slab at its k-points, surface states and underside included, so they aren't the material's own. Those points omit Γ, so they can overstate even the slab's gap, and serve only to compare states. Where a molecule has no bound empty level, its LUMO is a state of its box. The dipole is the whole cell's, and is positive where its positive end is on top.", "in_order": [{"state": "the surface before the step", "is": "a minimum", "lengths_Å": {"Si49–Si52": 2.41}, "stiff_vibrations_per_cm": [2151, 2178], "bonded_neighbours_Å": {"Si49": "H73 1.49, O81 1.64, Si41 2.34, Si52 2.41", "Si52": "H76 1.49, Si44 2.35, Si43 2.37, Si49 2.41"}, "loewdin_charges_e": {"Si49": 0.73, "Si52": 0.1, "mean of all atoms": 0.04}, "gap_eV": {"r²SCAN+rVV10": 1.85, "HSE06-D3(BJ)": 2.28}, "band_edges_from_the_vacuum_eV": {"r²SCAN+rVV10": {"highest_filled": -5.33, "lowest_empty": -3.48}, "HSE06-D3(BJ)": {"highest_filled": -5.58, "lowest_empty": -3.29}}, "dipole_e_Å": 0.01}, {"state": "the arriving gas", "is": "a molecule of H₂O₂", "lengths_Å": {"O82–O83": 1.45}, "stiff_vibrations_per_cm": [1335, 1441, 3755, 3759], "bonded_neighbours_Å": {"O82": "H84 0.97, O83 1.45", "O83": "H85 0.97, O82 1.45"}, "loewdin_charges_e": {"O82": -0.36, "O83": -0.36, "mean of all atoms": 0.04}, "homo_lumo_gap_eV": {"r²SCAN+rVV10": 5.96, "HSE06-D3(BJ)": 7.36}}, {"state": "the surface after the step", "is": "a minimum", "energy_eV": -5.74, "lengths_Å": {"Si49–O82": 1.62, "Si52–O83": 1.67, "O82–O83": 2.7, "Si49–Si52": 4.4}, "stiff_vibrations_per_cm": [2143, 2198, 3510, 3818], "bonded_neighbours_Å": {"Si49": "H73 1.48, O82 1.62, O81 1.63, Si41 2.33", "Si52": "H76 1.50, O83 1.67, Si43 2.35, Si44 2.35", "O82": "H84 0.98, Si49 1.62", "O83": "H85 0.96, Si52 1.67"}, "loewdin_charges_e": {"Si49": 1.22, "Si52": 0.71, "O82": -0.76, "O83": -0.73, "mean of all atoms": 0.04}, "gap_eV": {"r²SCAN+rVV10": 1.83, "HSE06-D3(BJ)": 2.28}, "band_edges_from_the_vacuum_eV": {"r²SCAN+rVV10": {"highest_filled": -5.33, "lowest_empty": -3.5}, "HSE06-D3(BJ)": {"highest_filled": -5.6, "lowest_empty": -3.33}}, "dipole_e_Å": 0.0}]}, "structures": {"about": "Positions in Å of the reacting groups and the atoms that hold them, with the vacuum along +z. The minima and saddles are r²SCAN+rVV10's. The slab is periodic in its plane, so two bonded atoms may be printed a cell apart.", "the surface before the step": "Si41 4.23 6.74 13.72; Si43 3.99 1.47 13.77; Si44 6.76 4.15 13.71; Si49 3.58 5.10 15.26; Si52 5.04 3.21 15.00; H73 3.69 5.60 16.66; H76 5.53 2.74 16.33; O81 2.00 4.74 15.00", "the surface after the step": "Si41 4.18 6.83 13.71; Si43 4.01 1.39 13.72; Si44 6.76 4.13 13.76; Si49 2.93 6.03 15.51; Si52 5.58 2.54 15.03; H73 2.04 7.13 15.95; H76 6.59 1.52 15.45; O81 2.05 4.75 15.03; O82 3.83 5.65 16.81; O83 4.95 3.22 16.43; H84 4.35 4.83 16.74; H85 4.45 2.62 16.99"}, "run_times": ["relaxations with the learned potential PET-MAD and D3(BJ) (81 atoms): 50 s on 8 vCPUs (Intel Xeon).", "r²SCAN+rVV10 relaxation, with the learned potential PET-MAD choosing the steps, 10 runs (81 to 85 atoms): 31 to 124 s each on 16 vCPUs (AMD EPYC, AMD EPYC 9755, Intel Xeon, Intel Xeon 6975P-C).", "r²SCAN+rVV10 single point, with a search for lower electronic states, 13 runs (81 to 85 atoms): 50 to 269 s each on 16 vCPUs (AMD EPYC, AMD EPYC 9755, Intel Xeon).", "search for the step's paths with the learned potential PET-MAD and D3(BJ), 2 runs (85 atoms): 1,610 to 2,860 s each on 16 vCPUs (AMD EPYC, Intel Xeon).", "starts for a second search with the learned potential PET-MAD and D3(BJ), 2 runs (85 atoms): 175 to 301 s each on 8 vCPUs (AMD EPYC, Intel Xeon).", "searches for saddles and their ends with a learned potential, and not DFT, 2 runs (85 atoms): 87 to 288 s each on one shared H100.", "search for the lowest product with the learned potential PET-MAD and D3(BJ) (85 atoms): 255 s on 16 vCPUs (AMD EPYC).", "r²SCAN+rVV10 relaxation of a molecule in the DFT code, with the learned potential PET-MAD choosing the steps (4 atoms): 34 s on 8 vCPUs (Intel Xeon).", "r²SCAN+rVV10 single point of a molecule in the DFT code, with a search for lower electronic states (4 atoms): 22 s on 8 vCPUs (AMD EPYC).", "rev-vdW-DF2 single point of a molecule in the DFT code, with a search for lower electronic states (4 atoms): 14 s on 8 vCPUs (AMD EPYC).", "RPBE single point of a molecule in the DFT code, with a search for lower electronic states (4 atoms): 11 s on 8 vCPUs (AMD EPYC).", "HSE06-D3(BJ) single point of a molecule in the DFT code, with a search for lower electronic states (4 atoms): 21 s on 8 vCPUs (AMD EPYC).", "ωB97M-V single point of a molecule in the DFT code, with a search for lower electronic states (4 atoms): 61 s on 8 vCPUs (AMD EPYC).", "rev-vdW-DF2 single point, with a search for lower electronic states, 2 runs (81 to 85 atoms): 31 to 94 s each on 16 vCPUs (AMD EPYC, Intel Xeon).", "RPBE single point, with a search for lower electronic states, 2 runs (81 to 85 atoms): 25 to 55 s each on 16 vCPUs (AMD EPYC, AMD EPYC 9755).", "HSE06-D3(BJ) single point, with a search for lower electronic states (81 atoms): 14 s on one H200.", "ωB97M-V single point, with a search for lower electronic states (81 atoms): 44 s on one H200.", "HSE06-D3(BJ) single point, with a search for lower electronic states (85 atoms): 536 s on 16 vCPUs (AMD EPYC 9755).", "ωB97M-V single point, with a search for lower electronic states (85 atoms): 1,061 s on 16 vCPUs (AMD EPYC).", "r²SCAN+rVV10 force constants by finite differences in the DFT code, 6 runs (81 to 85 atoms): 322 to 906 s each on 16 vCPUs (AMD EPYC, AMD EPYC 9R45, Intel Xeon, Intel Xeon 6975P-C).", "r²SCAN+rVV10 force constants by finite differences in the DFT code (4 atoms): 80 s on 8 vCPUs (AMD EPYC).", "r²SCAN+rVV10 search for saddles and their ends in the DFT code, with the learned potential PET-MAD choosing the steps (85 atoms): 1,117 s on 16 vCPUs (Intel Xeon).", "rev-vdW-DF2 single points on 3 structures in the DFT code, with a search for lower electronic states (85 atoms): 149 s on 16 vCPUs (AMD EPYC).", "RPBE single points on 3 structures in the DFT code, with a search for lower electronic states (85 atoms): 202 s on 16 vCPUs (AMD EPYC 9755).", "HSE06-D3(BJ) single points on 3 structures in the DFT code, with a search for lower electronic states (85 atoms): 746 s on 16 vCPUs (AMD EPYC).", "single points of a molecule or a capped cluster in HSE06-D3(BJ), ωB97M-V, r²SCAN+rVV10, in a triple-zeta basis, in the DFT code, 5 runs (4 to 23 atoms): 7 to 63 s each on 8 vCPUs (AMD EPYC, Intel Xeon).", "CCSD(T) of a molecule or a capped cluster in a triple-zeta basis, with MP2 in a quadruple-zeta one, in the DFT code, 4 runs (19 to 23 atoms): 82 to 317 s each on 16 vCPUs (AMD EPYC, AMD EPYC 9755, Intel Xeon 6975P-C).", "CCSD(T) of a molecule or a capped cluster in a triple-zeta basis, with MP2 in a quadruple-zeta one, in the DFT code (4 atoms): 7 s on 8 vCPUs (AMD EPYC).", "search for open lines to the bond with the learned potential PET-MAD and D3(BJ) (85 atoms): 519 s on 16 vCPUs (AMD EPYC).", "r²SCAN+rVV10 search for a direct attack in the DFT code, with the learned potential PET-MAD choosing the steps, 2 runs (85 atoms): 330 to 392 s each on 16 vCPUs (AMD EPYC).", "search for an intact product with the learned potential PET-MAD and D3(BJ) (85 atoms): 406 s on 16 vCPUs (AMD EPYC)."]}